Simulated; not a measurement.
{"formula": "LaNb2Ga2", "space_group": "I4/mmm", "property": "relaxed structure and formation energy", "method": {"name": "r²SCAN", "program": "dft", "known_error": "On alloys and other crystals with few anions or none in our tests, it missed measured formation enthalpies by 0.05 eV per atom and volumes by 1.5% on average. Its competing phases and elements may have used any of our builds. Put on one zero, their energies agreed within 0.13 meV per atom in nine of ten, but about one magnetic run in fifty ended in another state."}, "notes": ["A learned potential took the relaxation's first steps, and DFT finished it. No distortion of lower symmetry was looked for, except any that an order of spins or orbitals brings, so the crystal may be unstable against one.", "The hull is built from a list of measured and predicted phases of these elements, in the same method. Most of those were relaxed by a learned potential and then loosely by DFT, which in a few left the potential's cell as it was.", "In our tests the cohesive energies of 22 transition metals missed by 0.4 eV per atom on average, and a compound carries its elements' errors in proportion.", "The states at the Fermi level are averaged over about 0.1 eV.", "Our list of phases has no other structure of this formula, so none was compared."], "caution": "Some of these results are doubtful; see the notes after them.", "structure": {"cell": {"a": 4.084, "c": 12.637}, "sites": [["La", "2a", 0, 0, 0], ["Nb", "4d", 0, 0.5, 0.25], ["Ga", "4e", 0, 0, 0.3966]], "relaxed_in": "r²SCAN", "before_relaxation": {"source": "a calculated one from the Alexandria database", "space_group": "I4/mmm", "cell": {"a": 4.092, "c": 12.705}, "sites": [["La", "2a", 0, 0, 0], ["Nb", "4d", 0, 0.5, 0.25], ["Ga", "4e", 0, 0, 0.3973]]}}, "values": {"formation_energy_eV_per_atom": -0.382, "energy_above_hull_meV_per_atom": 118, "cohesive_energy_eV_per_atom": 4.88, "band_gap_eV": 0.0, "states_at_fermi_level_per_eV_per_atom": 1.01, "unenhanced_sommerfeld_coefficient_mJ_per_K2_per_mol_of_atoms": 2.38, "density_g_per_cm3": 7.31, "volume_Å3_per_atom": 21.08, "magnetic_order": "none", "list_of_orders": [{"order": "parallel spins (0.2 μB on Nb)", "energy_meV_per_magnetic_atom": -5.0}, {"order": "no moments", "energy_meV_per_magnetic_atom": 0}], "dimensions_of_bonding": 3, "is_polar": false, "nearest_neighbours_Å": {"Ga–Ga": 2.61, "Nb–Ga": 2.76, "La–Ga": 3.17}, "neighbours": {"La": "8 Ga at 3.17 Å and 8 Nb at 3.76 Å", "Nb": "4 Ga at 2.76 Å, 4 Nb at 2.89 Å and 4 La at 3.76 Å", "Ga": "1 Ga at 2.61 Å, 4 Nb at 2.76 Å and 4 La at 3.17 Å"}, "lowest_mixture_of_other_formulas": [{"formula": "Nb3Ga2", "space_group": "P4/mbm", "share_of_atoms": 0.5, "formation_energy_eV_per_atom": -0.449, "structure_is_from": "the Materials Project"}, {"formula": "LaGa", "space_group": "Cmcm", "share_of_atoms": 0.4, "formation_energy_eV_per_atom": -0.69, "structure_is_from": "the Materials Project"}, {"formula": "Nb", "share_of_atoms": 0.1}], "energy_above_that_mixture_meV_per_atom": 118}, "notes_on_the_results": {"notes": ["The formation energy is relative to double hcp La, bcc Nb and α-Ga.", "This is the lowest state found from eight collinear starts. The list's distances and energies, per Nb, are from rougher runs with fewer k-points, on the structure relaxed from parallel spins. With the two compared states relaxed and with the full k-points, the lowest of them loses its moments."]}, "run_times": {"relaxation_and_ground_state": ["The learned potential PET-MAD, first guess at the structure, which DFT may not use (5 atoms): 14 s on 4 vCPUs (AMD EPYC).", "r²SCAN single point, 14 runs: from 6 s (5 atoms, 288 k-points, light settings) to 24 s (5 atoms, 800 k-points, spin-polarised) on 4 vCPUs (Intel Xeon), summing to 3.5 min.", "r²SCAN single point (10 atoms, 144 k-points, spin-polarised, light settings): 12 s on 16 vCPUs (Intel Xeon).", "r²SCAN relaxation (5 atoms, 400 k-points, 6 steps): 14 s on 4 vCPUs (Intel Xeon).", "r²SCAN single point with band energies (5 atoms, 400 k-points, bands at 184 k-points): 18 s on 4 vCPUs (Intel Xeon).", "Together these used 20 vCPU-minutes."]}}